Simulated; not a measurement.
{"material": "amorphous Al₀.₈La₀.₂O₁.₅ on Ge", "family": "amorphous insulators on silicon, germanium and other cubic channels", "design": {"channel": "Ge", "host": "Al", "guest": "La", "share": 0.2, "nitrogen": 0}, "what": "one periodic stack of amorphous Al₀.₈La₀.₂O₁.₅ and Ge(001), with two interfaces", "formula": "Al45La11Ge88O100", "method": "A stack is periodic, with two abrupt interfaces on Ge(001), and has no native oxide, interlayer, hydrogen or fixed charge. The insulator has just enough extra anions to take the electrons of the faces' cut bonds. The insulator was melted and quenched between the faces by the learned potential PET-MAD, with every mass set to 25 u, under restraints that keep the channel whole, its back bonds free of anions, the anions apart and the film unpolarised. Then r²SCAN relaxed it for up to about eight steps at one k-point, with the channel's inner planes held, and lined up the two sides by the potentials at their atoms. The insulator's edges are medians over 6 cells of the glass alone, which PET-MAD quenched and r²SCAN relaxed. They are from PBE0 with 1/ε∞ of exact exchange, in one snapshot of PET-MAD's zero-point and 300 K vibrations. The channel's edges are HSE06's at r²SCAN's lattice, with the valence edge raised as spin–orbit coupling raises r²SCAN's. The code is our DFT code, but for the channel's lattice and spin–orbit shift and the glass's ε∞, which are VASP's.", "check_against_measurements": {"summary": "This method failed its check, against internal photoemission from one group on 12 channels and photoemission from seven groups on silicon. Between channels, a change in the insulator's conduction edge over the channel's valence edge was 0.68 eV off (root mean square), where 0.5 was allowed and predicting no change gives 0.70. A change of insulator was 0.69 eV off for electrons, against 0.64, and 0.87 for holes, against 0.92. Without silica, both were about twice as far off as predicting no change. Against internal photoemission, the conduction edges of insulators other than silica lay 0.5 eV too low on silicon, on average, and 0.5 eV too high on germanium. Barriers for holes were 0.7 eV too high on average, and Al₂O₃'s and HfO₂'s on silicon 0.9 to 2.3 eV too high. Nine of the alloy channels weren't compared, SiGe among them. The channel's gap, which the barrier for electrons subtracts, is unchecked, as are the density, the permittivity and the bonds.", "properties": {}}, "caveats": ["The potential feels no long-range field, and it sets where the ions near the interface end up, and so the interface's dipole. Melting eight pairs again in r²SCAN moved their mean barriers by up to 0.7 eV, and the standard errors leave that out.", "A stack has a gap if r²SCAN gives it over 0.3 eV at its one k-point. The others are averaged in, and the mean is unsound if they are the majority.", "By our own rule, a cell is partly crystallised if its cations' strongest Bragg peak is over half a perfect crystal's. Glassy ones have 0.15 to 0.4 of it, and some lie between.", "The hybrid's gaps of these glasses can miss those of real films by about 2 eV either way. Silica's is 9.9 eV against a measured 8.9 (Afanas'ev and Stesmans, 2000)."], "against_photoemission": "This very pair wasn't compared. In the check's Al₂O₃ on Ge, the insulator's conduction edge over the channel's valence edge is 0.58 eV above one group's measured value, and the barrier for holes is 0.48 eV above what follows from that group's gap of the insulator. This design may miss by another amount.", "this_stack": {"electron_barrier_ev": 2.94, "hole_barrier_ev": 3.168, "r2scan_gap_at_one_k_point_ev": 0.947}, "mean_of_all_stacks": {"electron_barrier_ev": 2.862, "hole_barrier_ev": 3.245, "percent_with_a_gap": 90.0}, "partly_crystallised": false, "strongest_bragg_peak_of_the_cations": 0.156, "mean_atom_of_the_channel_faces": {"bonds_to_insulator_anions": 2.0, "bonds_to_insulator_cations": 0.125, "bonds_along_the_face": 0.0, "share_with_under_four_bonds": 0.0}, "largest_force_left_ev_angstrom": 0.051, "quench_ps": 14.1, "structure_from_learned_potential": {"lattice_angstrom": [[11.361, 0.0, 0.0], [0.0, 11.361, 0.0], [0.0, 0.0, 32.323]], "sites_fractional": [["Ge", 0.9896, 0.978, 0.447], ["Ge", 0.2521, 0.2604, 0.4308], ["Ge", 0.0027, 0.502, 0.4312], ["Ge", 0.2907, 0.7729, 0.4458], ["Ge", 0.4987, 0.985, 0.4247], ["Ge", 0.781, 0.2838, 0.4426], ["Ge", 0.4586, 0.4688, 0.4454], ["Ge", 0.7743, 0.7686, 0.4407], ["Ge", 0.1317, 0.3844, 0.3885], ["Ge", 0.3718, 0.1243, 0.3901], ["Ge", 0.1321, 0.8724, 0.4016], ["Ge", 0.3757, 0.6226, 0.3981], ["Ge", 0.6203, 0.3794, 0.401], ["Ge", 0.8853, 0.1257, 0.4012], ["Ge", 0.6407, 0.8663, 0.391], ["Ge", 0.8728, 0.6302, 0.3937], ["Ge", 0.0011, 0.2501, 0.3522], ["Ge", 0.244, 0.9963, 0.3515], ["Ge", 0.0053, 0.7529, 0.3532], ["Ge", 0.2563, 0.5098, 0.3494], ["Ge", 0.5046, 0.2526, 0.3522], ["Ge", 0.758, 0.0068, 0.3526], ["Ge", 0.5023, 0.745, 0.3521], ["Ge", 0.7451, 0.5009, 0.3531], ["Ge", 0.125, 0.125, 0.3075], ["Ge", 0.375, 0.375, 0.3075], ["Ge", 0.125, 0.625, 0.3075], ["Ge", 0.375, 0.875, 0.3075], ["Ge", 0.625, 0.125, 0.3075], ["Ge", 0.875, 0.375, 0.3075], ["Ge", 0.625, 0.625, 0.3075], ["Ge", 0.875, 0.875, 0.3075], ["Ge", 0.0, 0.0, 0.2636], ["Ge", 0.25, 0.25, 0.2636], ["Ge", 0.0, 0.5, 0.2636], ["Ge", 0.25, 0.75, 0.2636], ["Ge", 0.5, 0.0, 0.2636], ["Ge", 0.75, 0.25, 0.2636], ["Ge", 0.5, 0.5, 0.2636], ["Ge", 0.75, 0.75, 0.2636], ["Ge", 0.125, 0.375, 0.2197], ["Ge", 0.375, 0.125, 0.2197], ["Ge", 0.125, 0.875, 0.2197], ["Ge", 0.375, 0.625, 0.2197], ["Ge", 0.625, 0.375, 0.2197], ["Ge", 0.875, 0.125, 0.2197], ["Ge", 0.625, 0.875, 0.2197], ["Ge", 0.875, 0.625, 0.2197], ["Ge", 0.0, 0.25, 0.1757], ["Ge", 0.25, 0.0, 0.1757], ["Ge", 0.0, 0.75, 0.1757], ["Ge", 0.25, 0.5, 0.1757], ["Ge", 0.5, 0.25, 0.1757], ["Ge", 0.75, 0.0, 0.1757], ["Ge", 0.5, 0.75, 0.1757], ["Ge", 0.75, 0.5, 0.1757], ["Ge", 0.125, 0.125, 0.1318], ["Ge", 0.375, 0.375, 0.1318], ["Ge", 0.125, 0.625, 0.1318], ["Ge", 0.375, 0.875, 0.1318], ["Ge", 0.625, 0.125, 0.1318], ["Ge", 0.875, 0.375, 0.1318], ["Ge", 0.625, 0.625, 0.1318], ["Ge", 0.875, 0.875, 0.1318], ["Ge", 0.0028, 0.0014, 0.0881], ["Ge", 0.2486, 0.2511, 0.0871], ["Ge", 0.0027, 0.5014, 0.0866], ["Ge", 0.2538, 0.7443, 0.0884], ["Ge", 0.5066, 0.0006, 0.0877], ["Ge", 0.7518, 0.2447, 0.0857], ["Ge", 0.51, 0.494, 0.0876], ["Ge", 0.7504, 0.7469, 0.0868], ["Ge", 0.1322, 0.3825, 0.0421], ["Ge", 0.3866, 0.1341, 0.0456], ["Ge", 0.132, 0.8763, 0.0468], ["Ge", 0.3899, 0.6244, 0.0466], ["Ge", 0.6304, 0.3706, 0.0404], ["Ge", 0.8856, 0.1253, 0.0418], ["Ge", 0.6339, 0.8787, 0.0428], ["Ge", 0.8731, 0.6201, 0.042], ["Ge", 0.9937, 0.272, 0.9992], ["Ge", 0.2902, 0.9769, 0.0082], ["Ge", 0.9858, 0.7704, 0.0045], ["Ge", 0.2798, 0.4969, 0.0007], ["Ge", 0.4813, 0.2721, 0.996], ["Ge", 0.7794, 0.9806, 0.9985], ["Ge", 0.4957, 0.7627, 0.0014], ["Ge", 0.7759, 0.4709, 0.9956], ["O", 0.0332, 0.3144, 0.8086], ["Al", 0.1645, 0.1128, 0.5037], ["O", 0.323, 0.1805, 0.7525], ["O", 0.1495, 0.1694, 0.7017], ["Al", 0.1714, 0.716, 0.6625], ["Al", 0.5235, 0.4736, 0.782], ["O", 0.7601, 0.2888, 0.498], ["O", 0.5897, 0.3509, 0.6914], ["O", 0.0544, 0.7821, 0.8809], ["La", 0.3539, 0.2981, 0.5393], ["O", 0.4996, 0.5448, 0.7339], ["Al", 0.3274, 0.6674, 0.8154], ["O", 0.6218, 0.5155, 0.6421], ["O", 0.3028, 0.9376, 0.7695], ["O", 0.5227, 0.3176, 0.7874], ["Al", 0.0714, 0.1297, 0.6576], ["O", 0.0364, 0.7359, 0.9546], ["Al", 0.6549, 0.1488, 0.927], ["Al", 0.2747, 0.9734, 0.6404], ["Al", 0.7747, 0.084, 0.846], ["O", 0.4764, 0.9243, 0.538], ["Al", 0.755, 0.8205, 0.8597], ["O", 0.4525, 0.7609, 0.8049], ["O", 0.7331, 0.2648, 0.9071], ["Al", 0.9321, 0.2052, 0.8069], ["O", 0.7153, 0.1104, 0.6769], ["Al", 0.0574, 0.7111, 0.8329], ["O", 0.3618, 0.4226, 0.6677], ["O", 0.5506, 0.7071, 0.9548], ["O", 0.952, 0.3097, 0.5501], ["Al", 0.4494, 0.8928, 0.7751], ["Al", 0.0823, 0.2921, 0.5794], ["O", 0.9094, 0.5983, 0.749], ["O", 0.2141, 0.5869, 0.6335], ["O", 0.9366, 0.0901, 0.8447], ["O", 0.0385, 0.2643, 0.632], ["Al", 0.1466, 0.1134, 0.9311], ["Al", 0.5454, 0.6934, 0.7167], ["O", 0.0576, 0.436, 0.6997], ["O", 0.8767, 0.89, 0.7364], ["O", 0.7883, 0.7308, 0.8111], ["O", 0.8716, 0.9052, 0.8839], ["O", 0.8788, 0.5369, 0.524], ["O", 0.598, 0.8341, 0.8667], ["Al", 0.3089, 0.4662, 0.6187], ["La", 0.23, 0.8281, 0.9202], ["O", 0.3932, 0.0427, 0.6165], ["O", 0.068, 0.5855, 0.4706], ["O", 0.7725, 0.2223, 0.818], ["Al", 0.2855, 0.0573, 0.8554], ["O", 0.6754, 0.5057, 0.7934], ["Al", 0.9257, 0.796, 0.9196], ["O", 0.0473, 0.0101, 0.4971], ["O", 0.9703, 0.5002, 0.62], ["O", 0.7596, 0.948, 0.8186], ["O", 0.0989, 0.6833, 0.7087], ["O", 0.1942, 0.7404, 0.805], ["O", 0.7227, 0.0366, 0.9539], ["Al", 0.4557, 0.1682, 0.7822], ["Al", 0.0559, 0.5524, 0.7367], ["O", 0.5606, 0.0631, 0.4662], ["La", 0.0084, 0.9083, 0.5756], ["O", 0.9086, 0.3893, 0.4564], ["Al", 0.8799, 0.3879, 0.5126], ["La", 0.6527, 0.3693, 0.8606], ["O", 0.1653, 0.1901, 0.5503], ["Al", 0.4571, 0.047, 0.5058], ["O", 0.0666, 0.2176, 0.9566], ["O", 0.8287, 0.3541, 0.674], ["O", 0.3732, 0.8546, 0.9844], ["O", 0.0352, 0.5649, 0.8361], ["O", 0.3636, 0.1689, 0.829], ["O", 0.6432, 0.0198, 0.5984], ["O", 0.2842, 0.8143, 0.6476], ["La", 0.8809, 0.7309, 0.6881], ["O", 0.4861, 0.5216, 0.4939], ["O", 0.2099, 0.3856, 0.587], ["Al", 0.2413, 0.0598, 0.7321], ["Al", 0.6761, 0.8663, 0.606], ["Al", 0.7672, 0.6149, 0.7724], ["O", 0.4386, 0.4468, 0.5862], ["Al", 0.4177, 0.7429, 0.6295], ["O", 0.4173, 0.5411, 0.815], ["O", 0.7128, 0.5145, 0.949], ["O", 0.3839, 0.9597, 0.8794], ["O", 0.5524, 0.1218, 0.7407], ["Al", 0.0764, 0.5978, 0.6058], ["O", 0.8761, 0.0731, 0.5991], ["O", 0.2532, 0.584, 0.9569], ["O", 0.4542, 0.3401, 0.8819], ["O", 0.2452, 0.026, 0.96], ["O", 0.5055, 0.1503, 0.5463], ["O", 0.6571, 0.5754, 0.5549], ["O", 0.4638, 0.6508, 0.6704], ["Al", 0.9629, 0.0231, 0.7316], ["Al", 0.1616, 0.8953, 0.7896], ["O", 0.7001, 0.6798, 0.7265], ["O", 0.0434, 0.7389, 0.6299], ["O", 0.9516, 0.0475, 0.6781], ["O", 0.7872, 0.7189, 0.9048], ["La", 0.5205, 0.7179, 0.5226], ["O", 0.5784, 0.595, 0.8814], ["O", 0.1272, 0.6228, 0.5544], ["O", 0.5063, 0.0079, 0.8059], ["Al", 0.8203, 0.0343, 0.6485], ["O", 0.1358, 0.0221, 0.6268], ["Al", 0.5069, 0.7125, 0.8553], ["O", 0.0792, 0.9872, 0.9119], ["La", 0.741, 0.1784, 0.5632], ["O", 0.6729, 0.3395, 0.5981], ["Al", 0.9702, 0.3902, 0.6579], ["O", 0.3171, 0.1, 0.4968], ["O", 1.0, 0.8476, 0.8081], ["O", 0.4137, 0.8739, 0.4527], ["O", 0.3522, 0.6981, 0.8714], ["O", 0.9253, 0.744, 0.5365], ["O", 0.3824, 0.3879, 0.9766], ["O", 0.3537, 0.3502, 0.4617], ["O", 0.1046, 0.9826, 0.7478], ["O", 0.3216, 0.009, 0.6902], ["O", 0.1625, 0.9789, 0.8368], ["O", 0.5123, 0.8414, 0.7286], ["Al", 0.5278, 0.9755, 0.8586], ["La", 0.7117, 0.2382, 0.7373], ["Al", 0.3208, 0.2806, 0.8632], ["Al", 0.6933, 0.3768, 0.6519], ["O", 0.1865, 0.8667, 0.5587], ["O", 0.7078, 0.792, 0.5618], ["Al", 0.5932, 0.478, 0.5892], ["O", 0.7895, 0.8775, 0.6438], ["O", 0.2974, 0.7192, 0.497], ["O", 0.9058, 0.1417, 0.7578], ["Al", 0.78, 0.6698, 0.5366], ["Al", 0.0084, 0.6257, 0.5183], ["La", 0.2394, 0.344, 0.7228], ["Al", 0.2471, 0.7324, 0.549], ["La", 0.5292, 0.0153, 0.6818], ["O", 0.2327, 0.4056, 0.8553], ["O", 0.3763, 0.698, 0.5785], ["Al", 0.5021, 0.485, 0.681], ["O", 0.7139, 0.7022, 0.4847], ["O", 0.5285, 0.1917, 0.9539], ["O", 0.2359, 0.1704, 0.8909], ["La", 0.3723, 0.5092, 0.904], ["O", 0.8733, 0.8786, 0.4592], ["O", 0.5362, 0.8395, 0.627], ["O", 0.8761, 0.865, 0.9772], ["Al", 0.1122, 0.4397, 0.821], ["Al", 0.8528, 0.8601, 0.7884], ["O", 0.6378, 0.075, 0.8766], ["Al", 0.6642, 0.6419, 0.9252], ["O", 0.89, 0.3749, 0.9795], ["Al", 0.498, 0.0195, 0.5802], ["Al", 0.0139, 0.9594, 0.8628], ["O", 0.1642, 0.4922, 0.7705], ["O", 0.1375, 0.2102, 0.4622]]}, "structure_after_r2scan": {"lattice_angstrom": [[11.361, 0.0, 0.0], [0.0, 11.361, 0.0], [0.0, 0.0, 32.323]], "sites_fractional": [["Ge", 0.9806, 0.9757, 0.4452], ["Ge", 0.2491, 0.2586, 0.4306], ["Ge", 0.9968, 0.4986, 0.4305], ["Ge", 0.2837, 0.7688, 0.4443], ["Ge", 0.4928, 0.981, 0.4251], ["Ge", 0.7749, 0.2816, 0.4405], ["Ge", 0.4562, 0.4684, 0.444], ["Ge", 0.7672, 0.7672, 0.4399], ["Ge", 0.1293, 0.3828, 0.3886], ["Ge", 0.3672, 0.1207, 0.3907], ["Ge", 0.1267, 0.8714, 0.4016], ["Ge", 0.3713, 0.62, 0.3975], ["Ge", 0.6166, 0.3779, 0.4001], ["Ge", 0.881, 0.1253, 0.4007], ["Ge", 0.6361, 0.8669, 0.3907], ["Ge", 0.8691, 0.6287, 0.3936], ["Ge", 0.999, 0.2487, 0.3516], ["Ge", 0.2414, 0.9938, 0.3509], ["Ge", 0.0031, 0.7508, 0.3526], ["Ge", 0.2536, 0.5074, 0.3486], ["Ge", 0.501, 0.2493, 0.3519], ["Ge", 0.7561, 0.0055, 0.3517], ["Ge", 0.4993, 0.7433, 0.3515], ["Ge", 0.743, 0.499, 0.3522], ["Ge", 0.125, 0.125, 0.3075], ["Ge", 0.375, 0.375, 0.3075], ["Ge", 0.125, 0.625, 0.3075], ["Ge", 0.375, 0.875, 0.3075], ["Ge", 0.625, 0.125, 0.3075], ["Ge", 0.875, 0.375, 0.3075], ["Ge", 0.625, 0.625, 0.3075], ["Ge", 0.875, 0.875, 0.3075], ["Ge", 0.0, 0.0, 0.2636], ["Ge", 0.25, 0.25, 0.2636], ["Ge", 0.0, 0.5, 0.2636], ["Ge", 0.25, 0.75, 0.2636], ["Ge", 0.5, 0.0, 0.2636], ["Ge", 0.75, 0.25, 0.2636], ["Ge", 0.5, 0.5, 0.2636], ["Ge", 0.75, 0.75, 0.2636], ["Ge", 0.125, 0.375, 0.2197], ["Ge", 0.375, 0.125, 0.2197], ["Ge", 0.125, 0.875, 0.2197], ["Ge", 0.375, 0.625, 0.2197], ["Ge", 0.625, 0.375, 0.2197], ["Ge", 0.875, 0.125, 0.2197], ["Ge", 0.625, 0.875, 0.2197], ["Ge", 0.875, 0.625, 0.2197], ["Ge", 0.0, 0.25, 0.1757], ["Ge", 0.25, 0.0, 0.1757], ["Ge", 0.0, 0.75, 0.1757], ["Ge", 0.25, 0.5, 0.1757], ["Ge", 0.5, 0.25, 0.1757], ["Ge", 0.75, 0.0, 0.1757], ["Ge", 0.5, 0.75, 0.1757], ["Ge", 0.75, 0.5, 0.1757], ["Ge", 0.125, 0.125, 0.1318], ["Ge", 0.375, 0.375, 0.1318], ["Ge", 0.125, 0.625, 0.1318], ["Ge", 0.375, 0.875, 0.1318], ["Ge", 0.625, 0.125, 0.1318], ["Ge", 0.875, 0.375, 0.1318], ["Ge", 0.625, 0.625, 0.1318], ["Ge", 0.875, 0.875, 0.1318], ["Ge", 0.0009, 0.0022, 0.0882], ["Ge", 0.2482, 0.2507, 0.087], ["Ge", 0.001, 0.5018, 0.0873], ["Ge", 0.2499, 0.7473, 0.0888], ["Ge", 0.5031, 0.0023, 0.0881], ["Ge", 0.7494, 0.2463, 0.0868], ["Ge", 0.506, 0.4975, 0.0887], ["Ge", 0.748, 0.7467, 0.0878], ["Ge", 0.1267, 0.38, 0.0425], ["Ge", 0.3833, 0.1322, 0.0439], ["Ge", 0.1262, 0.8754, 0.0457], ["Ge", 0.3827, 0.6251, 0.0474], ["Ge", 0.6259, 0.3733, 0.0425], ["Ge", 0.8782, 0.124, 0.0426], ["Ge", 0.6253, 0.8744, 0.0446], ["Ge", 0.8695, 0.6199, 0.0428], ["Ge", 0.9855, 0.2702, 0.0006], ["Ge", 0.2821, 0.9767, 0.007], ["Ge", 0.9749, 0.772, 0.0047], ["Ge", 0.2726, 0.4964, 0.0026], ["Ge", 0.4799, 0.2773, 0.9967], ["Ge", 0.7661, 0.9789, 0.0017], ["Ge", 0.4866, 0.7619, 0.0018], ["Ge", 0.7695, 0.472, 0.9972], ["O", 0.0043, 0.3173, 0.8094], ["Al", 0.1522, 0.115, 0.5026], ["O", 0.3009, 0.1804, 0.7512], ["O", 0.1271, 0.1664, 0.7004], ["Al", 0.1514, 0.7146, 0.662], ["Al", 0.5064, 0.4734, 0.7812], ["O", 0.7494, 0.2841, 0.4956], ["O", 0.5698, 0.3523, 0.6909], ["O", 0.0384, 0.775, 0.8807], ["La", 0.3378, 0.3017, 0.5378], ["O", 0.4779, 0.5431, 0.7336], ["Al", 0.3037, 0.6686, 0.8152], ["O", 0.5997, 0.5142, 0.6405], ["O", 0.2779, 0.938, 0.7683], ["O", 0.503, 0.3178, 0.7888], ["Al", 0.0497, 0.1273, 0.6561], ["O", 0.0189, 0.7339, 0.9546], ["Al", 0.6384, 0.1324, 0.9256], ["Al", 0.2553, 0.9711, 0.6398], ["Al", 0.7509, 0.0954, 0.8519], ["O", 0.4582, 0.9246, 0.5377], ["Al", 0.7329, 0.8233, 0.8605], ["O", 0.4257, 0.7615, 0.8032], ["O", 0.7355, 0.2133, 0.8943], ["Al", 0.9076, 0.2044, 0.806], ["O", 0.6953, 0.1088, 0.6754], ["Al", 0.0341, 0.7107, 0.8318], ["O", 0.3421, 0.4212, 0.666], ["O", 0.5404, 0.7027, 0.956], ["O", 0.9394, 0.307, 0.5483], ["Al", 0.4237, 0.8911, 0.7732], ["Al", 0.0675, 0.2899, 0.5783], ["O", 0.8887, 0.5983, 0.7489], ["O", 0.1939, 0.5858, 0.6329], ["O", 0.9142, 0.0931, 0.8445], ["O", 0.0204, 0.263, 0.6308], ["Al", 0.1331, 0.111, 0.9306], ["Al", 0.5234, 0.6924, 0.7161], ["O", 0.0336, 0.4356, 0.6987], ["O", 0.8503, 0.8952, 0.7376], ["O", 0.766, 0.7342, 0.8108], ["O", 0.8562, 0.9025, 0.8853], ["O", 0.8624, 0.5335, 0.5219], ["O", 0.5737, 0.8164, 0.864], ["Al", 0.2901, 0.4669, 0.6172], ["La", 0.2136, 0.8254, 0.9185], ["O", 0.3749, 0.0386, 0.6163], ["O", 0.0565, 0.5804, 0.4712], ["O", 0.746, 0.2208, 0.8144], ["Al", 0.2628, 0.0553, 0.8535], ["O", 0.657, 0.5053, 0.7941], ["Al", 0.9119, 0.7877, 0.9174], ["O", 0.0354, 0.0136, 0.4949], ["O", 0.9513, 0.4979, 0.618], ["O", 0.7387, 0.9532, 0.8227], ["O", 0.078, 0.6829, 0.7082], ["O", 0.1707, 0.7405, 0.8042], ["O", 0.6942, 0.029, 0.9589], ["Al", 0.4338, 0.1654, 0.7812], ["Al", 0.0345, 0.5518, 0.7357], ["O", 0.5506, 0.0584, 0.4675], ["La", 0.9928, 0.9061, 0.5741], ["O", 0.9003, 0.3856, 0.4548], ["Al", 0.8678, 0.3846, 0.5108], ["La", 0.6325, 0.357, 0.857], ["O", 0.1532, 0.1882, 0.5499], ["Al", 0.4416, 0.0468, 0.5051], ["O", 0.0578, 0.2154, 0.958], ["O", 0.8081, 0.3524, 0.672], ["O", 0.3659, 0.8548, 0.9845], ["O", 0.0122, 0.5644, 0.8352], ["O", 0.3414, 0.1667, 0.8274], ["O", 0.6244, 0.0175, 0.5971], ["O", 0.2645, 0.8122, 0.6465], ["La", 0.861, 0.7357, 0.689], ["O", 0.4769, 0.5243, 0.4923], ["O", 0.1924, 0.3855, 0.5857], ["Al", 0.2189, 0.0583, 0.731], ["Al", 0.6562, 0.8636, 0.6048], ["Al", 0.7475, 0.617, 0.7726], ["O", 0.4192, 0.4467, 0.5843], ["Al", 0.3983, 0.741, 0.6288], ["O", 0.4138, 0.5512, 0.8173], ["O", 0.7044, 0.5121, 0.9506], ["O", 0.3551, 0.9511, 0.8772], ["O", 0.5309, 0.1211, 0.7401], ["Al", 0.0565, 0.5971, 0.605], ["O", 0.857, 0.0709, 0.5975], ["O", 0.2422, 0.5809, 0.9587], ["O", 0.4345, 0.3362, 0.8799], ["O", 0.2337, 0.0236, 0.959], ["O", 0.4858, 0.1507, 0.5459], ["O", 0.6413, 0.5725, 0.5535], ["O", 0.442, 0.6485, 0.6701], ["Al", 0.9404, 0.0244, 0.7303], ["Al", 0.1367, 0.8954, 0.7884], ["O", 0.6779, 0.6788, 0.7268], ["O", 0.0228, 0.7373, 0.6296], ["O", 0.93, 0.0453, 0.6768], ["O", 0.7693, 0.7169, 0.9048], ["La", 0.5058, 0.7193, 0.5213], ["O", 0.5617, 0.5814, 0.883], ["O", 0.1104, 0.6222, 0.5539], ["O", 0.4814, 0.0034, 0.8048], ["Al", 0.7997, 0.0324, 0.6468], ["O", 0.1163, 0.0195, 0.6261], ["Al", 0.4906, 0.6881, 0.8498], ["O", 0.065, 0.9863, 0.9106], ["La", 0.7233, 0.1778, 0.5619], ["O", 0.6516, 0.3377, 0.597], ["Al", 0.9494, 0.3894, 0.656], ["O", 0.3029, 0.0969, 0.4936], ["O", 0.9766, 0.8493, 0.8087], ["O", 0.4091, 0.866, 0.4518], ["O", 0.3324, 0.6908, 0.8708], ["O", 0.9084, 0.7402, 0.5364], ["O", 0.3768, 0.3898, 0.9791], ["O", 0.3539, 0.3485, 0.4598], ["O", 0.0809, 0.9804, 0.746], ["O", 0.3011, 0.0073, 0.6896], ["O", 0.1376, 0.9822, 0.8347], ["O", 0.4888, 0.8401, 0.7271], ["Al", 0.5006, 0.9577, 0.8565], ["La", 0.6926, 0.2355, 0.7356], ["Al", 0.3001, 0.2791, 0.8609], ["Al", 0.6719, 0.3762, 0.6507], ["O", 0.1704, 0.8645, 0.5575], ["O", 0.6886, 0.7884, 0.5608], ["Al", 0.5743, 0.4773, 0.5876], ["O", 0.7693, 0.876, 0.6427], ["O", 0.2823, 0.7181, 0.4959], ["O", 0.8874, 0.145, 0.7562], ["Al", 0.7634, 0.6664, 0.5356], ["Al", 0.9918, 0.6226, 0.5179], ["La", 0.2163, 0.3417, 0.7201], ["Al", 0.231, 0.7301, 0.5478], ["La", 0.5095, 0.0139, 0.6806], ["O", 0.2142, 0.4058, 0.853], ["O", 0.3595, 0.6957, 0.5776], ["Al", 0.4812, 0.4847, 0.6799], ["O", 0.7017, 0.7028, 0.4834], ["O", 0.5377, 0.2213, 0.9516], ["O", 0.2185, 0.1696, 0.8899], ["La", 0.3548, 0.5045, 0.9042], ["O", 0.8639, 0.8791, 0.4586], ["O", 0.5189, 0.835, 0.6269], ["O", 0.8638, 0.8672, 0.9805], ["Al", 0.0888, 0.4394, 0.82], ["Al", 0.8281, 0.8677, 0.7899], ["O", 0.6023, 0.0541, 0.879], ["Al", 0.6492, 0.6354, 0.925], ["O", 0.8782, 0.3699, 0.9813], ["Al", 0.4785, 0.0205, 0.5795], ["Al", 0.9922, 0.9647, 0.8621], ["O", 0.143, 0.4907, 0.7696], ["O", 0.1321, 0.2224, 0.4635]]}, "definitions": "The barrier for holes is the channel's valence edge less the insulator's, and that for electrons is the insulator's conduction edge less the channel's. By our own rule, the glass's valence edge passes over one filled level for every 20 anions, which in oxides usually puts it 0.2 to 0.7 eV under the highest, and with nitrogen can put it further. Its conduction edge passes over up to as many empty levels that are spread over fewer than ten atoms.", "run_times": ["r²SCAN and HSE06 on the channel's crystal in our DFT code (8 atoms): 44 s on 16 vCPUs (Intel Xeon).", "melt, quench and vibrations of the glass with PET-MAD, 6 runs (115 atoms): 1,783 to 2,730 s each on 4 vCPUs (AMD EPYC).", "r²SCAN relaxation of the glass in our DFT code, 6 runs (115 atoms): 101 to 402 s each on 16 vCPUs (AMD EPYC, Intel Xeon).", "levels of the glass in our DFT code, once with HSE06 and twice with dielectric-dependent PBE0, 6 runs (115 atoms): 206 to 384 s each on 16 vCPUs (AMD EPYC, Intel Xeon).", "melt and quench of the insulator on the channel with PET-MAD, 10 runs (244 atoms): 980 to 1,365 s each on 16 vCPUs (AMD EPYC).", "r²SCAN relaxation of the stack in our DFT code, 10 runs (244 atoms): 279 to 849 s each on 16 vCPUs (AMD EPYC, Intel Xeon)."]}